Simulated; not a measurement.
{"formula": "Sr3CaV4O12", "space_group": "P2/m", "property": "refractive index and optical absorption", "method": {"name": "r²SCAN+U by independent particles, moved to HSE06's gap, without excitons, local fields, phonons or spin–orbit coupling", "program": "dft"}, "notes": ["HSE06 can hold up moments and open a false gap in a compound that is really a metal, as many with one d electron or a mixed valence are.", "The remaining notes are on the crystal's structure and ground state.", "r²SCAN+U can choose the wrong magnetic order, or give one to a crystal that really has none.", "A U can give moments to a compound with one d electron that really has none, as it does the metal SrVO₃, and VO₂, whose ions really pair."], "caution": "Some of these results are doubtful; see the notes after them.", "structure": {"cell": {"a": 5.358, "b": 3.936, "c": 10.757, "beta": 90.27}, "sites": [["Sr", "1a", 0, 0, 0], ["Sr", "2m", 0.4981, 0, 0.7497], ["Ca", "1c", 0, 0, 0.5], ["V", "1e", 0.5, 0.5, 0], ["V", "1h", 0.5, 0.5, 0.5], ["V", "2n", -0.0022, 0.5, 0.7462], ["O", "1d", 0.5, 0, 0], ["O", "1g", 0.5, 0, 0.5], ["O", "2m", -0.0006, 0, 0.7431], ["O", "2n", 0.2544, 0.5, 0.8605], ["O", "2n", 0.2718, 0.5, 0.359], ["O", "2n", 0.2254, 0.5, 0.6041], ["O", "2n", 0.2437, 0.5, 0.1125]], "relaxed_in": "r²SCAN+U (U = 1 eV on V)", "starting_structure": "a calculated one from the Materials Project"}, "values": {"refractive_index_at_589_nm": null, "onset_of_direct_absorption_at_1_per_μm_eV": null}, "ground_state": {"method": "r²SCAN+U", "program": "dft", "energy_above_hull_meV_per_atom": 32, "magnetic_order": "antiferromagnetic"}, "notes_on_the_results": {"notes": ["The unshifted direct gap is under 0.15 eV. The dipoles grow as one over that gap, and a shift doesn't shrink them, so the absorption near the edge can be far too high. So none of the figures in these notes is given as a value.", "Optical spectrum by independent particles, in the DFT code with r²SCAN+U, without excitons, local fields, phonons or spin–orbit coupling. Every transition is moved up by 1.36 eV, which makes the least direct gap 1.51 eV, as in HSE06. That is also its band gap.", "The transition across r²SCAN+U's least direct gap is forbidden or nearly so: its Kane energy 2|p|²/m is under 0.01 eV. The first one at that point whose mean Kane energy is 1 eV or more lies 1.21 eV higher.", "Averaged over polarisations, absorption reaches 1 per μm (10⁴ cm⁻¹) at 2.66 eV, which is 1.16 eV above the band gap of 1.51 eV, and 10 per μm at 2.71 eV. At 589 nm (2.10 eV) it is 0.06 per μm. Direct absorption that is under 1 per μm, but can still matter in a thick piece, begins at the least direct gap of 1.51 eV.", "Some polarisation reaches 1 per μm at 2.65 eV, and at 2.75 eV all of them do, a spread of 0.10 eV. The first polarisation lies at 34° from a and the last along b, 90° apart.", "Up to 9 eV, the mean ε₂ has peaks of 9.9 at 2.8 eV, 3.6 at 3.7 eV, 7.0 at 5.0 eV and 6.3 at 5.9 eV.", "With the ions held, the mean permittivity is 6.09 in the static limit, for a long-wave index of 2.47 and a birefringence of 0.231. At 589 nm the mean refractive index is 2.76 (2.49 along b, 2.85 at 7° from c and 2.93 nearly perpendicular to the bc plane), with a birefringence of 0.434. That photon's energy lies above the direct gap, so the index there is the real part of a complex one, and can change fast with the wavelength. The mean index rises by 0.5535 from 656 to 486 nm, for an Abbe number of 3.2, which doesn't count, since the crystal absorbs at or near those wavelengths.", "Sunlight (AM1.5G) offers 28.7 mA/cm² above the band gap of 1.51 eV, of which a film 500 nm thick on a mirror, with no reflection at its front, absorbs 6.1. With only the radiative loss of a perfect absorber with that gap, the film's efficiency would be 6.6%.", "The shift exceeds the gap that it corrects, so the strength of the absorption near the edge is uncertain. In a magnet one shift for all transitions is crude, and those within an ion's own shell, which colour many such crystals, are missing."], "on_the_method": {"known_error": "Our tests don't cover a spectrum that fails its checks."}}, "run_times": {"this_property": ["HSE06 single point with band energies (40 atoms, 16 k-points, bands at 6 k-points, spin-polarised): 1.7 min on 16 vCPUs (AMD EPYC).", "r²SCAN+U single point with independent-particle optics, 2 runs (40 atoms, 96 k-points, spin-polarised): 86 s (1 k-point for the optics, 125 empty bands) and 62 min (185 empty bands) on 16 vCPUs (AMD EPYC).", "Together these used 17 vCPU-hours."]}}